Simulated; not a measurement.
{"formula": "Na2ZnRhF7", "space_group": "Imma", "property": "Bader charges", "method": {"name": "r²SCAN, with Bader's analysis of the density", "program": "our DFT code", "known_error": "In our tests on over 100 crystals, our DFT code's and VASP's mean charges of an element differed by 0.01 e in the median, and by about 0.3 e at most, in perchlorates, where our DFT code's match a calculation with all the electrons."}, "notes": ["Sites are numbered by element in the order of the structure's list, and are given only where an element's atoms differ by 0.05 e or more.", "A Bader charge is not an oxidation state: in a salt it's usually smaller, and in an alloy it also counts how the atoms share the space.", "Our own script averages the atoms' charges, and gives any maximum of the density on a bond between two like atoms of a non-metal or metalloid to those atoms.", "The remaining notes are on the crystal's structure and ground state.", "In our tests on compounds of Rh, Ir, Pd, Pt or Au with oxygen or a halogen, the gap in r²SCAN was typically 30 to 50% narrower than HSE06's, which may itself be too wide."], "values": {"mean_charges_e": {"Na": 0.92, "Zn": 1.53, "Rh": 1.66, "F": -0.72}, "charges_of_unlike_sites_e": {"F1": -0.78, "F2": -0.73, "F3": -0.7}, "mean_basin_volumes_Å3": {"Na": 8.9, "Zn": 8.3, "Rh": 12.4, "F": 14.5}}, "structure": {"cell": {"a": 7.254, "b": 10.374, "c": 7.426}, "sites": [["Na", "4a", 0, 0, 0], ["Na", "4c", 0.25, 0.25, 0.25], ["Zn", "4d", 0.25, 0.25, 0.75], ["Rh", "4b", 0, 0, 0.5], ["F", "4e", 0, 0.25, 0.8449], ["F", "8h", 0, 0.095, 0.2662], ["F", "16j", 0.2084, 0.1168, 0.5549]], "relaxed_in": "r²SCAN", "starting_structure": "a calculated one from the Open Quantum Materials Database"}, "ground_state": {"method": "r²SCAN", "program": "our DFT code", "energy_above_hull_meV_per_atom": 0, "magnetic_order": "none"}, "run_times": {"this_property": ["Our DFT code, r²SCAN single point with Bader charges (22 atoms, 5×5×5 k-mesh): 31 s on 4 vCPUs (Intel Xeon)."]}}